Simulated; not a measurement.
{"formula": "Cs3YSb2Te6", "space_group": "C2/m", "property": "Mössbauer parameters", "of": {"nucleus": "121Sb"}, "method": {"name": "r²SCAN+rVV10", "program": "dft", "known_error": "In our tests its isomer shifts missed 16 measured ones by 0.5 mm/s on average, and its quadrupole couplings missed 83 measured ones of various elements, three of them Sb's, by 10% in the median."}, "notes": ["The parameters are for atoms at rest. Velocities are for the γ ray of 37.13 keV. The coupling is eQVzz, for the ground level's tabulated quadrupole moment Q of −543 mb (Stone, IAEA, INDC(NDS)-0833, 2021).", "The isomer shift is against InSb, from the density at the nucleus by a straight line that is fitted to the measured shifts of 16 sites. In our tests that line put InSb itself at +0.47 mm/s, and not at zero. How well it ranks similar crystals hasn't been tested.", "Spin–orbit coupling is left out, which can move the gradients at and beside Sb and Te. In our tests it moved some heavy elements' by next to nothing, and Bi's in Bi₂Se₃ by over half.", "The remaining notes are on the crystal's structure and ground state.", "The gap in r²SCAN+rVV10 is typically 20 to 30% too narrow, by our tests.", "With spin–orbit coupling a gap in r²SCAN+rVV10 is usually too narrow, so it needn't be nearer the real one than the gap without."], "values": {"sites": {"Sb": {"isomer_shift_mm_per_s": -7.19, "quadrupole_coupling_mm_per_s": 0.54, "Vzz_1e21_V_per_m2": -1.23, "asymmetry": 0.01, "Vzz_axis": "at 57° to its shortest bond (to Te)"}}}, "structure": {"cell": {"a": 7.817, "b": 13.54, "c": 9.217, "beta": 106.42}, "sites": [["Cs", "2a", 0, 0, 0], ["Cs", "4g", 0, 0.3338, 0], ["Y", "2d", 0, 0.5, 0.5], ["Sb", "4h", 0, 0.1667, 0.5], ["Te", "4i", 0.2287, 0, 0.6894], ["Te", "8j", 0.2305, 0.3328, 0.6898]], "relaxed_in": "r²SCAN+rVV10", "starting_structure": "a calculated one from the Alexandria database"}, "ground_state": {"method": "r²SCAN+rVV10", "program": "dft", "energy_above_hull_meV_per_atom": 17, "magnetic_order": "none"}, "notes_on_the_results": {"notes": ["By Löwdin's projections, Sb's valence shell holds 1.95 s and 2.58 p electrons, of which the p orbital along the axis of Vzz holds 0.87 electrons, and the two across it 0.86 each on average. These counts move charge from anions to cations, so they compare only between sites with like neighbours, and to about 0.03 electron. In our tests an imbalance of under 0.2 electron followed the gradient poorly. In a few test crystals an s electron was worth about −19 mm/s of shift, and a p electron +1."]}, "run_times": {"this_property": ["r²SCAN+rVV10 single point with electric field gradients (12 atoms, 100 k-points): 19 s on 16 vCPUs (Intel Xeon).", "r²SCAN+rVV10 single point (12 atoms, 100 k-points): 20 s on 16 vCPUs (Intel Xeon).", "Together these used 10 vCPU-minutes."]}}